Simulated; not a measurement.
{"material": "A free film of monoclinic (P2₁/c) ZrO2 with (-101) faces, 8 layers of cations thick, at -1.5% biaxial strain, bare", "series": ["A free film of monoclinic (P2₁/c) ZrO2 with (-101) faces, 8 layers of cations thick, bare. What changes is the strain.", "A free film of a compound in the phase monoclinic (P2₁/c) with (-101) faces, 8 layers of cations thick, at -1.5% biaxial strain, bare. What changes is the compound.", "A free film of ZrO2 with faces that come from the fluorite cube's {110}, 8 layers of cations thick, at -1.5% biaxial strain, bare. What changes is the phase and its face."], "method": "Plane-wave PAW DFT in VASP 6.6.1, with static nuclei and a 600 eV cutoff, on a neutral periodic film of Zr16O32 with 14 Å of vacuum and a dipole correction. It was cut from the crystal's r²SCAN+rVV10 structure (indexed on a cell of 5.130, 5.234 and 5.291 Å at 90.0°, 99.1° and 90.0°), with a face of 5.155 × 6.658 Å at 90.0°. Energies are on a 2×1 k-mesh that is shifted off Γ. Levels are on a 2×2 one with Γ, which can miss a band's edge, and so are HSE06's energies, as differences from r²SCAN+rVV10's. One-shot HSE06 is HSE06's energy and levels on r²SCAN+rVV10's orbitals, without self-consistency. There is no vibrational energy, substrate or electrode. The learned potential PET-MAD, with an electrostatic term of ours, relaxed 227 arrangements of a face on 1 cut between the layers of cations, with the inside held, and then 10 whole films. It also relaxed 6 starts made from the forms that like films take at another thickness or strain, in a smaller cell or in a like compound. With steps from PET-MAD, r²SCAN+rVV10 relaxed 1 structure. No larger cell was searched, and no other phase unless this film or a like one fell into it. Every atom was free, with no symmetry. The other functionals' values are single points on that structure and on its crystal's. By our own marks, a film keeps its phase if at most a twentieth of its middle layers' bonds break, as few are new, and as vectors they lie within 0.42 Å of the crystal's on average. A bond that moves by over 1.2 Å counts as broken.", "known_errors": ["r²SCAN+rVV10's bare surface energies, as means over Wulff shapes, against 17 measured on oxides, nearly all by calorimetry on powders: 28% off on average (our mark is 25%), and 7 are too large in size; the changes between them are 79% off (mark 50%), and 37 of 49 go the right way. This missed our marks. The measurements disagree too: monoclinic ZrO2 has 3.45 J/m² by its heat of solution (Radha et al., 2009), and 1.93 by that of adsorbing water (Drazin and Castro, 2015).", "r²SCAN+rVV10's shifts of the outer atoms, against 18 from diffraction on TiO2, Al2O3, MgO and ZnO: 64% off on average (our mark is 40%), and 12 are too large in size; 16 of 18 have the right sign. This missed our marks.", "The crystals' ionisation energies in HSE06, one-shot or self-consistent, against 9 from photoemission on oxides and GaN: 7% off on average (our mark is 10%), and 3 are too large in size; the changes between them are 71% off (mark 50%), and 24 of 27 go the right way. This missed our marks.", "A search with twice the effort, from another seed, found a lower form, by over 0.02 J/m², in 0 of 40 bare films that keep their phase. The largest gain was 0.00 J/m², or 0% of their mean surface energy.", "The records give the forms so found, but a film with no such start may have missed as much.", "In PBEsol, Quantum ESPRESSO's energies for each area differ from VASP's by 1.1% on average, in 82 of our bare films.", "On average over the 319 of our bare ZrO2 films that had both, one-shot HSE06 differs from self-consistent HSE06 by 0.2% in the energy for each area, +0.05 eV (+0.6%) in the ionisation energy and +0.12 eV (+2.4%) in the gap."], "thickness_at_the_crystal's_density_nm": 1.62, "r²SCAN+rVV10_phase": "Of the 78 bonds that its middle has as cut, it has broken 0, and it has made 0 new. As vectors they lie 0.09 Å from the crystal's. The coordination there is 6.7. So it keeps its phase.", "energies": {"about": "The film's energy over that of its crystal under the same strain, for the area of its two faces, so it's their mean.", "surface_energy_J_per_m2": {"r²SCAN+rVV10": 1.684, "r²SCAN": 1.449, "PBEsol": 1.383, "LDA": 1.636, "one-shot HSE06": 1.341, "HSE06": 1.34, "spread_as_percent_of_the_main_value": 20}, "the_compound's_usual_phase": "monoclinic (P2₁/c)", "the_film's_energy_over_that_phase's_crystal_meV_per_cation": {"r²SCAN+rVV10": 467.8, "r²SCAN": 406.2, "PBEsol": 376.8, "LDA": 431.2, "one-shot HSE06": 367.2, "HSE06": 366.5}, "its_own_crystal's_part_of_that_meV_per_cation": {"r²SCAN+rVV10": 16.8, "r²SCAN": 18.1, "PBEsol": 6.5, "LDA": -7.0, "one-shot HSE06": 8.0, "HSE06": 7.7}}, "r²SCAN+rVV10_stress": {"about": "The film's stress beyond its crystal's, as the mean of its two faces. It's positive where a face would shrink, and x is along the cell's first axis.", "surface_stress_N_per_m": {"xx": 1.71, "yy": 5.42, "xy": 0.01}, "the_crystal's_own_GPa": {"xx": -4.7, "yy": -5.37, "xy": 0.03}}, "levels_eV": {"the_top's_vacuum_over_the_bottom's": {"r²SCAN+rVV10": 0.0, "r²SCAN": 0.0, "PBEsol": 0.0, "LDA": 0.0, "HSE06": 0.0}, "about_the_edges": "Against the vacuum beside each face. The film's own edges are its last filled and first empty levels, wherever in the film they lie. The crystal's edges are those of the bulk, placed by the mean potential at the middle layers' cations, so they leave out surface states and confinement.", "the_film's_own_edges": {"r²SCAN+rVV10": {"top": {"ionisation_energy": 6.58, "electron_affinity": 2.54}, "bottom": {"ionisation_energy": 6.58, "electron_affinity": 2.54}, "gap": 4.04}, "one-shot HSE06": {"top": {"ionisation_energy": 7.34, "electron_affinity": 2.09}, "bottom": {"ionisation_energy": 7.34, "electron_affinity": 2.09}, "gap": 5.24}, "HSE06": {"top": {"ionisation_energy": 7.3, "electron_affinity": 2.15}, "bottom": {"ionisation_energy": 7.3, "electron_affinity": 2.15}, "gap": 5.15}}, "the_crystal's_edges": {"r²SCAN+rVV10": {"top": {"ionisation_energy": 6.79, "electron_affinity": 2.73}, "bottom": {"ionisation_energy": 6.79, "electron_affinity": 2.73}, "gap": 4.06}, "one-shot HSE06": {"top": {"ionisation_energy": 7.52, "electron_affinity": 2.29}, "bottom": {"ionisation_energy": 7.51, "electron_affinity": 2.29}, "gap": 5.23}, "HSE06": {"top": {"ionisation_energy": 7.47, "electron_affinity": 2.33}, "bottom": {"ionisation_energy": 7.47, "electron_affinity": 2.33}, "gap": 5.14}}}, "r²SCAN+rVV10_structure": {"about": "Coordinations are Hoppe's effective ones, with their weighted bond lengths. An anion's charge is Bader's, with its hydrogens'. A face's anions are those down to 1.2 Å under its outer layer of cations.", "space_group_within_0.05_A": "P2_1", "its_cut_leaves_two_like_faces": true, "the_crystal": {"coordination": 6.8, "bond_A": 2.134, "bader_charge_e": 2.67, "anions": ["4 O on 3 cations at 2.08 Å, -1.31 e", "4 O on 4 cations at 2.20 Å, -1.36 e"]}, "layers_of_cations_from_the_top": {"coordination": [5.2, 6.8, 6.7, 6.8, 6.8, 6.7, 6.8, 5.2], "bond_A": [2.09, 2.138, 2.139, 2.136, 2.136, 2.139, 2.139, 2.09], "bader_charge_e": [2.61, 2.67, 2.67, 2.67, 2.67, 2.67, 2.67, 2.61]}, "spacings_between_them_A": [1.893, 2.06, 2.06, 2.021, 2.059, 2.06, 1.895], "their_changes_from_the_crystal's_percent": [-6.6, 1.7, 1.7, -0.2, 1.6, 1.7, -6.5], "each_face's_anions_and_any_foreign_ones_inside": {"top": ["1 O on 2 cations at 2.02 Å, -1.26 e", "3 O on 3 cations at 2.12 Å, -1.32 e"], "bottom": ["1 O on 2 cations at 2.03 Å, -1.26 e", "3 O on 3 cations at 2.12 Å, -1.32 e"]}, "cell_A": [[5.155, 0.0, 0.0], [0.0, 6.658, 0.0], [0.0, 0.0, 30.2]], "fractional_positions": {"O": "0.8968 0.8399 0.7685; 0.7675 0.3895 0.7390; 0.2483 0.3506 0.7332; 0.2314 0.9055 0.7118; 0.7127 0.0714 0.6921; 0.7517 0.6591 0.6752; 0.2565 0.5924 0.6638; 0.3062 0.1666 0.6443; 0.8097 0.3401 0.6287; 0.7560 0.9143 0.6048; 0.2465 0.8499 0.5969; 0.1857 0.4285 0.5742; 0.6849 0.5953 0.5607; 0.7466 0.1764 0.5378; 0.2540 0.1087 0.5301; 0.3155 0.6879 0.5066; 0.8156 0.8549 0.4936; 0.7540 0.4342 0.4700; 0.2466 0.3663 0.4623; 0.1847 0.9475 0.4394; 0.6855 0.1141 0.4259; 0.7465 0.6926 0.4032; 0.2562 0.6284 0.3953; 0.3099 0.2025 0.3714; 0.8066 0.3753 0.3559; 0.7563 0.9498 0.3363; 0.2515 0.8830 0.3249; 0.2117 0.4706 0.3078; 0.7298 0.6363 0.2885; 0.7480 0.1917 0.2668; 0.2672 0.1523 0.2611; 0.3972 0.7023 0.2315", "Zr": "0.9741 0.1041 0.7387; 0.0243 0.6223 0.7266; 0.5360 0.3651 0.6824; 0.4598 0.8792 0.6575; 0.9575 0.6195 0.6103; 0.0417 0.1443 0.5932; 0.5435 0.8835 0.5426; 0.4586 0.4002 0.5244; 0.9585 0.1426 0.4757; 0.0434 0.6596 0.4575; 0.5417 0.3985 0.4070; 0.4576 0.9233 0.3898; 0.9598 0.6626 0.3426; 0.0358 0.1767 0.3178; 0.5240 0.9201 0.2735; 0.4738 0.4379 0.2613"}}, "run_times": ["a crystal's r²SCAN+rVV10 relaxation in VASP, with steps from PET-MAD (12 atoms): 274 s on 16 vCPUs (AMD EPYC).", "a crystal's r²SCAN+rVV10 relaxation in VASP, with steps from PET-MAD (12 atoms): 628 s on 8 vCPUs (Intel Xeon).", "a search of the faces with the learned potential PET-MAD, 2 runs (48 atoms): 108 to 314 s each on 16 vCPUs (AMD EPYC).", "a film's r²SCAN+rVV10 relaxation in VASP, with steps from PET-MAD (48 atoms): 407 s on 16 vCPUs (Intel Xeon).", "relaxations with the learned potential PET-MAD (48 atoms): 36 s on 8 vCPUs (AMD EPYC).", "a film's single points in VASP, in r²SCAN+rVV10, r²SCAN, PBEsol and the LDA, with Bader's charges by critic2 (48 atoms): 499 s on 16 vCPUs (AMD EPYC).", "a film's one-shot HSE06 single point in VASP, after one in r²SCAN+rVV10 (48 atoms): 1,681 s on 16 vCPUs (AMD EPYC).", "a film's HSE06 single point in VASP, after one in r²SCAN+rVV10 (48 atoms): 5,845 s on 32 vCPUs (AMD EPYC).", "a crystal's single points in VASP, in r²SCAN+rVV10, r²SCAN, PBEsol and the LDA, with Bader's charges by critic2, 2 runs (12 atoms): 123 to 153 s each on 8 vCPUs (AMD EPYC).", "a crystal's one-shot HSE06 single point in VASP, after one in r²SCAN+rVV10, 3 runs (12 atoms): 137 to 197 s each on 8 vCPUs (AMD EPYC).", "a crystal's HSE06 single point in VASP, after one in r²SCAN+rVV10, 2 runs (12 atoms): 663 to 1,122 s each on 16 vCPUs (AMD EPYC, Intel Xeon).", "a crystal's single points in VASP, in r²SCAN+rVV10, r²SCAN, PBEsol and the LDA, with Bader's charges by critic2 (12 atoms): 179 s on 16 vCPUs (AMD EPYC).", "a crystal's HSE06 single point in VASP, after one in r²SCAN+rVV10 (12 atoms): 1,148 s on 32 vCPUs (AMD EPYC)."]}